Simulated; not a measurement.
{"formula": "LaPdGaN", "space_group": "P4/nmm", "property": "optical response and colour of a metal", "method": {"name": "r²SCAN", "program": "dft", "known_error": "In our tests on 21 metals, its reflectance near 633 nm missed the measured one by 4 percentage points in the median, but by 19 to 28 in copper, TiN and AuAl₂, and in an earlier test by 38 in VN."}, "notes": ["The spectrum is that of independent particles, without local fields or spin–orbit coupling. The free electrons' damping isn't calculated, but taken as 0.1 eV. The transitions between bands are smeared by 0.1 eV, and their lifetimes, which would smooth peaks and dips, are left out.", "A reflectance is a flat surface's at normal incidence, and the colour is that of its mirror reflection in daylight. They and ε are means over polarisations. The film is free-standing and has that mean ε, and the sunlight is AM1.5G. The sphere is far smaller than the wavelength, and a value for a range is a mean over photon energy. The dip is the lowest clear local minimum from 390 to 750 nm, and its place is only rough.", "r²SCAN misplaces the f levels of La, so the transitions from or to them are unreliable.", "The lowest plasmon is taken as the first energy at which ε₁ rises through zero with an ε₂ under 2, or under 5 if that zero is sharp. The strongest peak of energy loss can lie far higher. Over 8 eV ε₁ often grazes zero, so the plasmon can be many eV wide, and another zero could have counted. Its energy hasn't been tested against measurement."], "structure": {"origin_choice": 2, "cell": {"a": 3.931, "c": 9.102}, "sites": [["La", "2c", 0.25, 0.25, 0.3588], ["Pd", "2a", 0.75, 0.25, 0], ["Ga", "2c", 0.25, 0.25, 0.8321], ["N", "2c", 0.25, 0.25, 0.6178]], "relaxed_in": "r²SCAN", "starting_structure": "a calculated one from the Alexandria database"}, "values": {"unscreened_plasma_energy_of_free_electrons_eV": 4.31, "least_unscreened_plasma_energy_over_polarisations_eV": 3.83, "polarisation_of_plasmon_and_onset": "across c", "lowest_plasmon_eV": 10.41, "interband_onset_eV": null, "reflectance_percent": {"450 nm": 27, "550 nm": 28, "633 nm": 29, "650 nm": 31}, "permittivity_at_633_nm": {"ε1": 1.9, "ε2": 5.2}, "dip_in_reflectance": {"wavelength_nm": 470, "reflectance_percent": 26}, "interband_ε2": {"0.5 eV": 16, "0.75 eV": 10, "1 eV": 8.7, "1.25 eV": 9.7, "1.5 eV": 8.4, "2 eV": 4.9, "3 eV": 7.7, "5 eV": 7.2}, "colour_CIELAB": {"L*": 60, "a*": -1, "b*": 1, "C*": 2}, "sunlight_absorbed_by_an_opaque_piece_percent": 57, "daylight_through_a_10_nm_film_percent": 57, "width_of_hyperbolic_range_eV": 0.0, "absorption_of_a_small_sphere_in_water_um2_per_um3": {"400 to 700 nm": 18, "700 to 1350 nm": 14}, "mean_interband_ε2_from_800_to_2500_nm": 10}, "ground_state": {"method": "r²SCAN", "program": "dft", "energy_above_hull_meV_per_atom": 25, "magnetic_order": "none"}, "notes_on_the_results": {"notes": ["The free electrons' plasma energy is 4.31 eV (4.5 across c and 3.8 along c). The plasmon is given for light polarised across c, where the crystal conducts best. That polarisation's ε₁ first rises through zero at 1.94 eV, but with an ε₂ of 5.5 that is too damped to count as a plasmon. The lowest zero that is sharp, or has little loss, is the plasmon at 10.41 eV.", "Up to 8 eV, the mean ε₂ of the transitions between bands has a local peak of 8.1 at 4.7 eV. For light polarised across c, the ε₂ of the transitions between bands is already over 1 at 0.3 eV, the lowest energy that is looked at, so no onset is given. A clear window, in which it stays under 1 just above the plasmon, is looked for only where the plasmon lies under 5 eV.", "At 633 nm, depending on the polarisation, it reflects 31% across c and 25% along c, a contrast of 7 points by the unrounded values.", "Between 0.5 and 5 eV, a small sphere of it in water absorbs with its most prominent peak at 1.84 eV, where its cross-section for each volume is 22 μm² per μm³ and ε is −0.91 + 6.1i for the polarisation that absorbs most. By 5 eV that cross-section has risen further, to 44. The sphere's plasmon needs ε₁ near −3.5 and a small ε₂.", "From 5.46 eV to 6.94 eV, ε₁ is negative for one polarisation and positive for another, and that is the widest of several such stretches. But to count as hyperbolic it has to be larger in size than ε₂ in both, and no such range is 0.05 eV wide. Within that stretch it comes nearest at 5.76 eV, where ε is 2.1 + 6.7i across c and −2.7 + 8.8i along c."]}, "run_times": {"this_property": ["r²SCAN single point with independent-particle optics (8 atoms, 432 k-points, 124 bands, k·p interpolation between the k-points): 81 s on 4 vCPUs (AMD EPYC)."]}}